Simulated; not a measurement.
{"formula": "La3Sn4", "space_group": "Cmcm", "property": "relaxed structure and formation energy", "method": {"name": "r²SCAN", "program": "dft", "known_error": "On alloys and other crystals with few anions or none in our tests, it missed measured formation enthalpies by 0.05 eV per atom and volumes by 1.5% on average. Its competing phases and elements may have used one too. Put on one zero, their energies agreed within 0.13 meV per atom in nine of ten, but about one magnetic run in fifty ended in another state."}, "notes": ["A learned potential took the relaxation's first steps, and DFT finished it. No distortion of lower symmetry was looked for, except any that an order of spins or orbitals brings, so the crystal may be unstable against one.", "The values with spin–orbit coupling rest on a further run, with no atom moved. All the others leave it out.", "The hull is built from a list of measured and predicted phases of these elements, in the same method. Most of those were relaxed by a learned potential and then loosely by DFT, which in a few left the potential's cell as it was.", "The states at the Fermi level are averaged over about 0.1 eV.", "A label such as La1 counts that element's sites, in the structure's order.", "The formation energy is relative to double hcp La and grey Sn.", "Our list of phases has no other structure of this formula, so none was compared.", "r²SCAN puts grey tin, the reference for Sn, about 0.1 eV per atom too far below white tin, the metal (against the real difference in Mehl et al., arXiv:2010.07168). So a metal's formation energy can be about 0.1 eV too high for each Sn atom, as our fit to measured intermetallics also finds, with a wide scatter. That changes its energy above the hull only where elemental Sn is a competing phase."], "structure": {"cell": {"a": 4.578, "b": 11.982, "c": 15.995}, "sites": [["La", "4c", 0, 0.0447, 0.25], ["La", "8f", 0, 0.3288, 0.097], ["Sn", "4a", 0, 0, 0], ["Sn", "4c", 0, 0.7737, 0.25], ["Sn", "8f", 0, 0.3829, 0.6077]], "relaxed_in": "r²SCAN", "before_relaxation": {"source": "a calculated one from the Materials Project", "space_group": "Cmcm", "cell": {"a": 4.591, "b": 11.963, "c": 15.962}, "sites": [["La", "4c", 0, 0.0441, 0.25], ["La", "8f", 0, 0.3278, 0.0975], ["Sn", "4a", 0, 0, 0], ["Sn", "4c", 0, 0.7728, 0.25], ["Sn", "8f", 0, 0.3838, 0.6077]]}}, "values": {"formation_energy_eV_per_atom": -0.861, "energy_above_hull_meV_per_atom": 0, "cohesive_energy_eV_per_atom": 4.41, "band_gap_eV": 0.0, "states_at_fermi_level_per_eV_per_atom": 0.4, "unenhanced_sommerfeld_coefficient_mJ_per_K2_per_mol_of_atoms": 0.94, "density_g_per_cm3": 6.75, "volume_Å3_per_atom": 31.34, "magnetic_order": "none", "formation_energy_with_spin_orbit_eV_per_atom": -0.865, "band_gap_with_spin_orbit_eV": 0.0, "states_at_fermi_level_with_spin_orbit_per_eV_per_atom": 0.4, "dimensions_of_bonding": 3, "is_polar": false, "nearest_neighbours_Å": {"Sn–Sn": 2.95, "La–Sn": 3.25}, "neighbours": {"La1": "9 Sn (7 at 3.25 to 3.57 and 2 at 4.03 Å) and 6 La (2 at 4.19 and 4 at 4.23 Å)", "La2": "8 Sn at 3.34 to 3.46 Å and 5 La (1 at 4.19, 2 at 4.23 and 2 at 4.29 Å) [1 more Sn at 4.23 Å]", "Sn1": "4 Sn at 3.19 Å and 6 La (4 at 3.44 and 2 at 4.03 Å) [2 more La at 4.23 Å]", "Sn2": "2 Sn at 2.95 Å (101° apart) and 7 La (1 at 3.25, 4 at 3.42 and 2 at 3.57 Å)", "Sn3": "3 Sn (1 at 2.95 and 2 at 3.19 Å) and 6 La (3 at 3.34, 2 at 3.42 and 1 at 3.46 Å)"}, "lowest_mixture_of_other_formulas": [{"formula": "La2Sn3", "space_group": "P-1", "share_of_atoms": 0.714, "formation_energy_eV_per_atom": -0.837, "structure_is_from": "the Materials Project"}, {"formula": "LaSn", "space_group": "Cmcm", "share_of_atoms": 0.286, "formation_energy_eV_per_atom": -0.919, "structure_is_from": "the Materials Project"}], "energy_above_that_mixture_meV_per_atom": -1}, "notes_on_the_results": {"notes": ["The relaxed crystal is itself among the listed phases, one from the Materials Project, and the Materials Project or the COD lists a sample in its space group.", "No lower state came from starting with parallel spins."]}, "run_times": {"relaxation_and_ground_state": ["r²SCAN single point, 4 runs (14 atoms): from 21 s (96 k-points, light settings) to 54 s (216 k-points) on 4 vCPUs, summing to 2.5 min.", "r²SCAN single point (14 atoms, 96 k-points, spin-polarised, light settings): 11 s on 16 vCPUs (AMD EPYC).", "r²SCAN relaxation (14 atoms, 96 k-points, 6 steps): 60 s on 4 vCPUs (Intel Xeon 6975P-C).", "r²SCAN single point with band energies (14 atoms, 120 k-points, bands at 112 k-points): 4 s on one H100 GPU.", "r²SCAN single point with density of states (14 atoms, 54 k-points, 432-point k-mesh for the density of states): 48 s on 4 vCPUs (Intel Xeon 6975P-C).", "r²SCAN+SOC single point with density of states (14 atoms, 54 k-points, 432-point k-mesh for the density of states): 55 s on 16 vCPUs (AMD EPYC).", "Together these used 35 vCPU-minutes and 4 s of an H100."]}}